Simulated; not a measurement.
{"formula": "HgSe", "space_group": "Fm-3m", "property": "phonon-limited electrical resistivity", "method": {"name": "An attempt at harmonic phonons and their coupling to the electrons by linear response in r²SCAN, without spin–orbit coupling", "program": "dft", "known_error": "In our tests, several metals that have been made had an imaginary phonon in PBEsol, and of the 48 that didn't, three had one in r²SCAN."}, "notes": ["The remaining notes are on the crystal's structure and ground state.", "A real form can lie above another if it is made at high pressure or temperature. DFT can also misrank two forms, as r²SCAN puts rutile above anatase, and hcp Co above bcc."], "caution": "The crystal's structure or ground state is in some doubt; see the notes after the results.", "structure": {"cell": {"a": 5.738}, "sites": [["Hg", "4a", 0, 0, 0], ["Se", "4b", 0.5, 0.5, 0.5]], "relaxed_in": "r²SCAN", "starting_structure": "a calculated one from the Materials Project"}, "values": {"resistivity_300K_microohm_cm": null}, "ground_state": {"method": "r²SCAN", "program": "dft", "energy_above_hull_meV_per_atom": 144, "magnetic_order": "none"}, "notes_on_the_results": {"notes": ["No value is given. In r²SCAN it has an imaginary harmonic phonon, of 8.1i meV at q = (0.33, 0.33, 0.33) in the reciprocal axes of the cell that is given. The crystal may distort, or be held by its atoms' own motion, or the functional may be wrong. Over the two modes of that frequency, Se has 99% of the atoms' mean square displacement. Of the mean square motion between Se and its nearest neighbours (Hg), 33% is along the bonds and the rest across them. Spin–orbit coupling is left out, which may matter with Hg.", "The remaining notes are on the crystal's structure and ground state.", "The crystal lies 144 meV per atom above another structure of this formula, one from the Materials Project in space group P3_221.", "Another structure of this formula, a measured one (COD 9000047) in space group F-43m, lies 139 meV per atom below the crystal."]}, "run_times": {"this_property": ["r²SCAN single point (2 atoms, 6×6×6 k-mesh): 5 s on 4 vCPUs (AMD EPYC).", "r²SCAN relaxation, 2 runs (2 atoms, 2 steps): 6 s (12×12×12 k-mesh) and 8 s (16×16×16 k-mesh) on 4 vCPUs (AMD EPYC).", "r²SCAN DFPT electron–phonon coupling with its ground state, Boltzmann resistivity and Eliashberg equations, stopped early after an imaginary phonon (2 atoms, 9×9×9 k-mesh, 3×3×3 q-mesh): 17 s on 16 vCPUs (AMD EPYC).", "Together these used 5.8 vCPU-minutes."]}}